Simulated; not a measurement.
{"series": "Core levels of the products of the adsorption of the compounds MCl4 on bare CoSi₂(111), ending in a Si–Co–Si trilayer", "what_changes": "the central atom M", "about": "These values are gathered from the members' own records, and the series may have further members that aren't given here. A pair of members is compared in the methods that have both. The methods disagree on it if two put it in opposite orders, each by more than any stated margin, and it's otherwise too close to tell if one is within that margin. Signs are counted likewise. A percentage is null where the mean size is within the margin. Agreement between methods doesn't show that they're right.", "quantities": [{"quantity": "shift of the named atom's line from the free molecule's, in eV", "methods_and_checks": ["Plane-wave PAW DFT in VASP 6.6.1, as the difference of total energies with and without a core hole, corrected on a surface for the hole's periodic images. Each functional takes the same structure, which r²SCAN+rVV10 in our DFT code relaxed, mostly from a learned potential's proposal. Each element's binding energies are tied to one measured line, so the functionals' agreement on their size shows little, and it's their changes between members that test them. The runs have a frozen core, and on our test molecules r²SCAN's 2p shifts of Al, Si, P and S were on average 6 to 7% larger than all-electron PySCF's, by up to 0.6 eV, and some metals' were off by as large a share or more. A small shift whose initial- and final-state parts nearly cancel can be off by a larger one. A member with unlike atoms of an element gives the sort that its note names. Unless the quantity names an element, that atom can be of another element from one member to the next, as the one that binds comes first. Outside metals each face has its own zero, its vacuum level, so a change of binding energy between faces includes that of their potentials, and spectra wouldn't show it as it stands. Members can differ in their site and coverage, and their own records have the known errors."], "members": [{"member": "SiCl4", "note": "2p3/2 of Si in Cl2Si, bonded to 2 Cl, and to Co of the surface; counted from free SiCl4's Si bonded to 4 Cl; its sort is unchecked against measurements", "r²SCAN": -3.76, "RPBE": -3.76, "PBEsol": -3.62}, {"member": "TiCl4", "note": "2p3/2 of Ti in Cl3Ti, bonded to 3 Cl, and to 4 Si and 3 Co of the surface; counted from free TiCl4's Ti bonded to 4 Cl; its own record has a doubt; its sort is unchecked against measurements. The runs have no spin, and for such a Ti cases with and without spin compare poorly.", "RPBE": -4.79, "PBEsol": -4.61}, {"member": "GeCl4", "note": "3d5/2 of Ge in Cl3Ge, bonded to 3 Cl, and to Co of the surface; counted from free GeCl4's Ge bonded to 4 Cl; its sort is unchecked against measurements", "r²SCAN": -3.56, "RPBE": -3.59, "PBEsol": -3.53}, {"member": "ZrCl4", "note": "3d5/2 of Zr in Cl3Zr, bonded to 3 Cl, and to 4 Si and 3 Co of the surface; counted from free ZrCl4's Zr bonded to 4 Cl; its sort is unchecked against measurements", "r²SCAN": -3.82, "RPBE": -3.81, "PBEsol": -3.68}, {"member": "SnCl4", "note": "3d5/2 of Sn in Cl2Sn, bonded to 2 Cl, and to Co of the surface; counted from free SnCl4's Sn bonded to 4 Cl; its sort is unchecked against measurements", "r²SCAN": -3.81, "RPBE": -3.8, "PBEsol": -3.74}, {"member": "HfCl4", "note": "4f7/2 of Hf in Cl3Hf, bonded to 3 Cl, and to 4 Si and 3 Co of the surface; counted from free HfCl4's Hf bonded to 4 Cl; its sort is unchecked against measurements", "r²SCAN": -3.34, "RPBE": -3.33, "PBEsol": -3.23}]}, {"quantity": "Cl 2p3/2 binding energy from the Fermi level, in eV", "methods_and_checks": ["Plane-wave PAW DFT in VASP 6.6.1, as the difference of total energies with and without a core hole, corrected on a surface for the hole's periodic images. Each functional takes the same structure, which r²SCAN+rVV10 in our DFT code relaxed, mostly from a learned potential's proposal. Each element's binding energies are tied to one measured line, so the functionals' agreement on their size shows little, and it's their changes between members that test them. The runs have a frozen core, and on our test molecules r²SCAN's 2p shifts of Al, Si, P and S were on average 6 to 7% larger than all-electron PySCF's, by up to 0.6 eV, and some metals' were off by as large a share or more. A small shift whose initial- and final-state parts nearly cancel can be off by a larger one. A member with unlike atoms of an element gives the sort that its note names. Unless the quantity names an element, that atom can be of another element from one member to the next, as the one that binds comes first. Outside metals each face has its own zero, its vacuum level, so a change of binding energy between faces includes that of their potentials, and spectra wouldn't show it as it stands. Members can differ in their site and coverage, and their own records have the known errors."], "members": [{"member": "SiCl4", "note": "2p3/2 of Cl, bonded to Si and Co of the surface; its sort is unchecked against measurements", "r²SCAN": 198.74, "RPBE": 198.77, "PBEsol": 198.83}, {"member": "TiCl4", "note": "2p3/2 of Cl, bonded to Si and Co of the surface; its sort is unchecked against measurements", "r²SCAN": 198.92, "RPBE": 198.93, "PBEsol": 198.98}, {"member": "GeCl4", "note": "2p3/2 of Cl, bonded to Si and Co of the surface; its sort is unchecked against measurements", "r²SCAN": 198.81, "RPBE": 198.84, "PBEsol": 198.9}, {"member": "ZrCl4", "note": "2p3/2 of Cl, bonded to Si and Co of the surface; its sort is unchecked against measurements", "r²SCAN": 198.82, "RPBE": 198.86, "PBEsol": 198.91}, {"member": "SnCl4", "note": "2p3/2 of Cl, bonded to Si and Co of the surface; its sort is unchecked against measurements", "r²SCAN": 198.86, "RPBE": 198.88, "PBEsol": 198.94}, {"member": "HfCl4", "note": "2p3/2 of Cl, bonded to Si and Co of the surface; its sort is unchecked against measurements", "r²SCAN": 198.83, "RPBE": 198.86, "PBEsol": 198.92}], "agreement": {"margin": 0.1, "all methods": {"on_each_member's_sign": {"agree": 6, "disagree": 0}, "on_each_pair's_order": {"agree": 2, "disagree": 0, "too_close_to_tell": 13}}, "RPBE against r²SCAN": {"on_each_member's_sign": {"agree": 6, "disagree": 0}, "on_each_pair's_order": {"agree": 2, "disagree": 0, "too_close_to_tell": 13}, "mean_difference": 0.0267, "mean_absolute_difference_as_percent_of_the_mean_size": 0.0, "mean_absolute_difference_in_changes_between_members_as_percent_of_their_mean_size": null}, "PBEsol against r²SCAN": {"on_each_member's_sign": {"agree": 6, "disagree": 0}, "on_each_pair's_order": {"agree": 2, "disagree": 0, "too_close_to_tell": 13}, "mean_difference": 0.0833, "mean_absolute_difference_as_percent_of_the_mean_size": 0.0, "mean_absolute_difference_in_changes_between_members_as_percent_of_their_mean_size": null}}}, {"quantity": "shift from the substrate's own line, of a surface atom that the species has changed, in eV", "methods_and_checks": ["Plane-wave PAW DFT in VASP 6.6.1, as the difference of total energies with and without a core hole, corrected on a surface for the hole's periodic images. Each functional takes the same structure, which r²SCAN+rVV10 in our DFT code relaxed, mostly from a learned potential's proposal. Each element's binding energies are tied to one measured line, so the functionals' agreement on their size shows little, and it's their changes between members that test them. The runs have a frozen core, and on our test molecules r²SCAN's 2p shifts of Al, Si, P and S were on average 6 to 7% larger than all-electron PySCF's, by up to 0.6 eV, and some metals' were off by as large a share or more. A small shift whose initial- and final-state parts nearly cancel can be off by a larger one. A member with unlike atoms of an element gives the sort that its note names. Unless the quantity names an element, that atom can be of another element from one member to the next, as the one that binds comes first. Outside metals each face has its own zero, its vacuum level, so a change of binding energy between faces includes that of their potentials, and spectra wouldn't show it as it stands. Members can differ in their site and coverage, and their own records have the known errors."], "members": [{"member": "SiCl4", "note": "2p3/2 of surface Co bonded to 7 Si, and to Si of the species; its sort is unchecked against measurements", "r²SCAN": 0.44, "RPBE": 0.38, "PBEsol": 0.38}, {"member": "TiCl4", "note": "2p3/2 of surface Co bonded to 7 Si, and to Cl and Ti of the species; its sort is unchecked against measurements", "r²SCAN": -0.09, "RPBE": -0.12, "PBEsol": -0.1}, {"member": "GeCl4", "note": "2p3/2 of surface Co bonded to 7 Si, and to Ge of the species; its sort is unchecked against measurements", "r²SCAN": 0.17, "RPBE": 0.13, "PBEsol": 0.14}, {"member": "ZrCl4", "note": "2p3/2 of surface Si bonded to 3 Co and 2 Si, and to Cl and Zr of the species; its sort is unchecked against measurements", "r²SCAN": 0.11, "RPBE": 0.08, "PBEsol": 0.1}, {"member": "SnCl4", "note": "2p3/2 of surface Co bonded to 7 Si, and to Cl of the species; its sort is unchecked against measurements", "r²SCAN": -0.22, "RPBE": -0.23, "PBEsol": -0.21}, {"member": "HfCl4", "note": "2p3/2 of surface Si bonded to 3 Co and 2 Si, and to Cl and Hf of the species; its sort is unchecked against measurements", "r²SCAN": 0.08, "RPBE": 0.05, "PBEsol": 0.07}], "agreement": {"margin": 0.1, "all methods": {"on_each_member's_sign": {"agree": 3, "disagree": 0, "too_close_to_tell": 3}, "on_each_pair's_order": {"agree": 12, "disagree": 0, "too_close_to_tell": 3}}, "RPBE against r²SCAN": {"on_each_member's_sign": {"agree": 3, "disagree": 0, "too_close_to_tell": 3}, "on_each_pair's_order": {"agree": 12, "disagree": 0, "too_close_to_tell": 3}, "mean_difference": -0.0333, "mean_absolute_difference_as_percent_of_the_mean_size": 18.0, "mean_absolute_difference_in_changes_between_members_as_percent_of_their_mean_size": 6.8}, "PBEsol against r²SCAN": {"on_each_member's_sign": {"agree": 3, "disagree": 0, "too_close_to_tell": 3}, "on_each_pair's_order": {"agree": 12, "disagree": 0, "too_close_to_tell": 3}, "mean_difference": -0.0183, "mean_absolute_difference_as_percent_of_the_mean_size": 11.7, "mean_absolute_difference_in_changes_between_members_as_percent_of_their_mean_size": 10.0}}}]}